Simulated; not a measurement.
{"formula": "NaLa6OsI12", "space_group": "R-3", "property": "lattice thermal conductivity", "of": {"temperature_K": 300}, "method": {"name": "the phonons' Boltzmann equation with three-phonon, four-phonon and isotope scattering but none by spins, and wave-like tunnelling between branches, on forces from r²SCAN+rVV10", "program": "The DFT code, phono3py 4.13 and FourPhonon 1.3, with our own scripts for the force constants", "known_error": "In our test of r²SCAN near 300 K on 44 crystals that are bonded in three dimensions, it lay typically 13% above single crystals' measured values and 50% above polycrystals', and one in ten was off by a factor of 2. None of those was a metal or a magnet, or held hydrogen."}, "notes": ["The conductivity is a mean over directions, for the perfect lattice as it is at 0 K, whether or not that survives to this temperature.", "The forces are those of the antiferromagnetic state that was calculated, at 0 K. Heat that the spins carry is left out, and so is their scattering of phonons. That scattering would lower the lattice's part, above all where the spins are disordered. In our test at 300 K, MnF₂, MnO and MnTe, and NiO and Fe₂O₃ with a U, came out at 0.7 to 1.4 times their measured conductivities, but Cr₂O₃ at 3.4 times.", "The strongest bonds set the cubic forces' share, which says little of a loosely held atom.", "The carriers' medians are weighted by the heat that each mode carries, and that of the free path needn't be the product of the other two. These medians follow whichever modes still carry the heat, so more scattering can raise them.", "Branches are counted from the lowest at each wavevector.", "The phonons' mesh has 375 wavevectors, and a listed mode's share of the heat is that of all its equivalent wavevectors together. The modes nearest Γ also stand for the longer waves that the mesh misses, so their shares, and those of the lowest frequencies, depend on the mesh.", "Tunnelling between branches is in the conductivity, and is left out of the shares of the heat and of the medians.", "An element's sites are numbered in the order in which the structure lists them.", "The heat capacity and the diffusivity too are the vibrations' alone.", "Wavevectors q are in the reciprocal axes of the conventional cell.", "The values leave out spin–orbit coupling.", "The remaining notes are on the crystal's structure and ground state.", "With spin–orbit coupling a gap in r²SCAN+rVV10 is usually too narrow, so it needn't be nearer the real one than the gap without.", "r²SCAN+rVV10 can choose the wrong magnetic order, or give one to a crystal that really has none."], "caution": "Some of these results are doubtful; see the notes after them.", "structure": {"cell": {"a": 16.133, "c": 11}, "sites": [["Na", "3a", 0, 0, 0], ["La", "18f", 0.0455, 0.1621, 0.3481], ["Os", "3b", 0, 0, 0.5], ["I", "18f", 0.0196, 0.5883, 0.1653], ["I", "18f", 0.0515, 0.1829, 0.8368]], "relaxed_in": "r²SCAN+rVV10", "starting_structure": "a measured one from the Crystallography Open Database"}, "values": {"conductivity_W_per_m_K": 0.55, "conductivity_by_axis_W_per_m_K": {"a": 0.56, "b": 0.56, "c": 0.51}, "isotopically_pure_conductivity_W_per_m_K": 0.55, "conductivity_in_100_nm_grains_W_per_m_K": 0.41, "conductivity_by_axis_within_one_100_nm_grain_W_per_m_K": {"a": 0.42, "b": 0.42, "c": 0.4}, "frequency_below_which_heat_is_carried_in_100_nm_grains_cm-1": {"50%": 19, "90%": 88}, "percent_of_heat_by_the_lowest_three_branches_in_100_nm_grains": 71, "lattice_thermal_diffusivity_mm2_per_s": 0.55, "isochoric_heat_capacity_MJ_per_m3_K": 0.99, "heat_carriers": {"median_free_path_nm": 30, "median_speed_km_per_s": 1.3, "median_lifetime_ps": 20, "percent_of_heat_capacity_that_carries_half_the_heat": 0.54}, "frequency_below_which_heat_is_carried_cm-1": {"50%": 16, "90%": 63}, "percent_of_heat_by_frequency_cm-1": {"0 to 20": 67, "20 to 40": 18, "40 to 60": 4, "60 to 80": 2, "80 to 100": 3, "100 to 120": 2, "over 120": 4}, "percent_of_heat_by_branch": {"1": 33, "2": 26, "3": 21, "4": 2, "5": 1, "6": 1, "7 to 60": 18}, "modes_that_carry_the_most_heat": [{"branch": 3, "at": "q = (1/5, 0, 0)", "equivalent_wavevectors": 6, "frequency_cm-1": 12, "speed_km_per_s": 2.5, "lifetime_ps": 43, "percent_of_heat": 7.0}, {"branch": 1, "at": "q = (1/5, 0, 0)", "equivalent_wavevectors": 6, "frequency_cm-1": 6, "speed_km_per_s": 1.7, "lifetime_ps": 80, "percent_of_heat": 6.1}, {"branch": 2, "at": "q = (1/5, 0, 0)", "equivalent_wavevectors": 6, "frequency_cm-1": 7, "speed_km_per_s": 1.9, "lifetime_ps": 56, "percent_of_heat": 5.3}, {"branch": 1, "at": "q = (0, 1/5, 1/5)", "equivalent_wavevectors": 6, "frequency_cm-1": 10, "speed_km_per_s": 1.3, "lifetime_ps": 58, "percent_of_heat": 3.0}, {"branch": 2, "at": "q = (1/5, 0, 1/5)", "equivalent_wavevectors": 6, "frequency_cm-1": 10, "speed_km_per_s": 1.4, "lifetime_ps": 54, "percent_of_heat": 2.9}, {"branch": 3, "at": "q = (0, 1/5, 1/5)", "equivalent_wavevectors": 6, "frequency_cm-1": 17, "speed_km_per_s": 2.0, "lifetime_ps": 21, "percent_of_heat": 2.5}, {"branch": 3, "at": "q = (0, 0, 1/5)", "equivalent_wavevectors": 2, "frequency_cm-1": 13, "speed_km_per_s": 2.0, "lifetime_ps": 40, "percent_of_heat": 2.2}, {"branch": 3, "at": "q = (1/5, 0, 1/5)", "equivalent_wavevectors": 6, "frequency_cm-1": 19, "speed_km_per_s": 2.2, "lifetime_ps": 15, "percent_of_heat": 2.1}], "heat_capacity_weighted_anharmonic_linewidth_percent_of_frequency": 3.0, "cubic_forces_at_classical_thermal_displacements_percent_of_harmonic": 22, "four_phonon_percent_of_heat_carrying_phonons_scattering": 15, "tunnelling_percent_of_conductivity": 16}, "ground_state": {"method": "r²SCAN+rVV10", "program": "dft", "energy_above_hull_meV_per_atom": 0, "magnetic_order": "antiferromagnetic"}, "notes_on_the_results": {"notes": ["The force constants were fitted to the forces in 36 randomly displaced supercells, without the long-range forces of Born charges, which couldn't be calculated.", "The conductivity would be 18% higher without four-phonon scattering, and unchanged in the relaxation-time approximation.", "Our own correction for the longest sound waves, which phono3py's mesh samples poorly, gives 13% of the conductivity.", "The grains' walls are taken to scatter every phonon. The conductivity in grains includes 0.09 W/(m K) of tunnelling, which was calculated again with the walls' scattering added to the modes' widths. The values by axis within one grain include tunnelling.", "Tunnelling isn't calculated again for the mean values without four-phonon scattering and with one isotope of each element, but is held at 0.09 W/(m K).", "By the fitted force constants, the lowest optical mode at Γ is 28 cm⁻¹, with 100% of its kinetic energy on I (99% on I1); and the lowest mode of the waves that double the cell, at q = (1/2, 0, 1/2), is 18 cm⁻¹, moving the atoms mostly perpendicular to c, with 50% of its kinetic energy on I (29% on I1 and 21% on I2), 40% on La and 10% on Os. Under 40 cm⁻¹ the fit can be off by tens of cm⁻¹, and can hide a weak instability. A mode can be low because its atoms are heavy, so these shares needn't show which atom is held most loosely.", "A separate calculation of its harmonic spectrum, by frozen waves, found no imaginary mode at its own wavevectors.", "The remaining notes are on the crystal's structure and ground state.", "The ground state's band edges weren't searched for again with spin–orbit coupling, so its gap with that may be too wide.", "Where a spin is spread over several atoms, as here, the gap in r²SCAN+rVV10 was typically about half of HSE06's in our tests."]}, "run_times": {"this_property": ["Drawing of randomly displaced supercells: 3 s on 4 vCPUs (AMD EPYC).", "r²SCAN+rVV10 single point, 34 runs (spin-polarised): from 50 s (120 atoms, 1 k-point) to 8.2 min (200 atoms, 1 k-point) on 16 vCPUs, summing to 2.6 h.", "r²SCAN+rVV10 single point, 6 runs (200 atoms, spin-polarised): from 6.1 min (2 k-points) to 14 min (4 k-points) on 32 vCPUs (Intel Xeon), summing to 58 min.", "PBEsol+U single point, 5 runs (40 atoms, spin-polarised): from 10 s (9 k-points) to 41 s (32 k-points) on 16 vCPUs, summing to 2.4 min.", "PBEsol+U search for the lowest filling of the orbitals (40 atoms, 4 k-points, spin-polarised, light settings): 2.3 min on 4 vCPUs (Intel Xeon).", "PBEsol+U relaxation, 2 runs (40 atoms, spin-polarised): 36 s (32 k-points, 2 steps) and 50 s (3×3×3 k-mesh, 6 steps) on 16 vCPUs (AMD EPYC).", "PBEsol+U single point with band energies, 4 runs (40 atoms, 32 k-points, spin-polarised): from 27 s (bands at 7 k-points) to 3.4 min (bands at 59 k-points) on 16 vCPUs, summing to 5.9 min.", "PBEsol+U DFPT permittivity and Born charges with their ground state (40 atoms, 32 k-points, spin-polarised): 1.9 h on 32 vCPUs (Intel Xeon).", "phono3py and FourPhonon, phonon Boltzmann transport with three-phonon scattering and randomly sampled four-phonon processes, after a fit of force constants to given forces (20 atoms, 375 three-phonon q-points): 3.6 min on 16 vCPUs (Intel Xeon).", "Together these used 135 vCPU-hours."]}}